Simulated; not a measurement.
{"formula": "VFe6Sn", "space_group": "P4/mmm", "property": "orbital make-up of the electronic states", "method": {"name": "r²SCAN, with Löwdin's projections of the states", "program": "our DFT code", "known_error": "In our tests on 61 crystals, our DFT code and VASP agreed within 0.05 eV on a centre and 1 point on a share nine times in ten, but another choice of orbitals often changes a share by 10 to 60% of itself, and typically moves a centre by 0.1 eV, or by 0.3 for an early metal's d and 0.7 for a metal's p."}, "notes": ["Our DFT code projects the states on free atoms' orbitals, made orthogonal by Löwdin's method, and our own script averages over energy, so counts and shares are approximate.", "A shell's centre is the mean energy of the middle 80% of its filled states, over all its element's atoms, and its marks are the means around their 10% and 90% points. Its count includes its share of the bonds, so a formally empty shell has one too.", "Energies are from the Fermi level, and states are counted down to −12 eV, or −17 for V 3d, Sn 5s and Sn 5p. A shell may have gaps between its marks, so its centre is a mean and needn't be a level. Weight in a distant band can pull a mark far out, and the centre too.", "Densities of states are of both spins, and are converged to about 5%, except beside narrow peaks and in dips. Those at the Fermi level are averaged over about 0.1 eV, so beside a steep edge they take in its tail.", "The rest of the states lies in shells that aren't named, such as most elements' outer s, or in no orbital, as between the atoms. Most metals' empty p shells aren't projected on, so their neighbours' counts and shares take in part of that weight.", "These states are calculated without spin–orbit coupling, which would split Sn 5p.", "The remaining notes are on the crystal's structure and ground state.", "r²SCAN puts the magnetic metals Cr, Fe and Co too low in energy beside many of their compounds, so one that has been made can seem unstable, most of all where that element is among its competing phases. r²SCAN puts grey tin, the reference for Sn, about 0.1 eV per atom too far below white tin, the metal (against the real difference in Mehl et al., arXiv:2010.07168). So a metal's formation energy can be about 0.1 eV too high for each Sn atom, as our fit to measured intermetallics also finds, with a wide scatter. That changes its energy above the hull only where elemental Sn is a competing phase.", "r²SCAN can give a metal moments that are too large, or that the real one lacks, and can choose the wrong order."], "values": {"filled_shells": {"V 3d": {"electrons_per_atom": 3.9, "centre_eV": -2.67, "lower_mark_eV": -4.3, "upper_mark_eV": -1.0}, "Fe 3d": {"electrons_per_atom": 6.8, "centre_eV": -2.79, "lower_mark_eV": -4.6, "upper_mark_eV": -1.0}, "Sn 5s": {"electrons_per_atom": 1.4, "centre_eV": -9.02, "lower_mark_eV": -10.6, "upper_mark_eV": -4.1}, "Sn 5p": {"electrons_per_atom": 3.4, "centre_eV": -4.36, "lower_mark_eV": -6.7, "upper_mark_eV": -1.4}}, "states_at_the_fermi_level_per_eV_per_atom": 0.7, "mean_states_per_eV_per_atom_in_ranges_from_the_fermi_level": {"−1.5 to 0 eV": 0.84, "−0.3 to 0 eV": 0.52, "0 to 0.3 eV": 0.77, "0 to 1.5 eV": 0.88}, "shares_at_the_fermi_level_percent": {"Fe 3d": 75, "V 3d": 8, "Sn 5p": 3, "Sn 5s": 1, "the rest": 13}, "states_at_the_fermi_level_per_eV_per_atom_of_its_element": {"V 3d": 0.43, "Fe 3d": 0.71, "Sn 5s": 0.049, "Sn 5p": 0.19}}, "structure": {"cell": {"a": 4.189, "c": 5.904}, "sites": [["V", "1a", 0, 0, 0], ["Fe", "1b", 0, 0, 0.5], ["Fe", "1c", 0.5, 0.5, 0], ["Fe", "4i", 0, 0.5, 0.2329], ["Sn", "1d", 0.5, 0.5, 0.5]], "relaxed_in": "r²SCAN", "starting_structure": "a calculated one from the Open Quantum Materials Database"}, "ground_state": {"method": "r²SCAN", "program": "our DFT code", "energy_above_hull_meV_per_atom": 86, "magnetic_order": "ferrimagnetic"}, "notes_on_the_results": {"notes": ["Within 1.5 eV of the Fermi level the density of states, per eV and atom and averaged over about 0.1 eV, is highest (1.49) at −1.30 eV. Within 1.5 eV of the Fermi level it is lowest (0.34) at −0.40 eV."]}, "run_times": {"this_property": ["Our DFT code, r²SCAN single point with density of states (8 atoms, 486 k-points, 2,816-point k-mesh for the density of states, spin-polarised): 35 s on 16 vCPUs (Intel Xeon)."]}}